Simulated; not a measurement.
{"formula": "YBi2ScO6", "space_group": "R3", "property": "refractive index and optical absorption", "method": {"name": "r²SCAN by independent particles, moved to HSE06's gap, without excitons, local fields, phonons or spin–orbit coupling", "program": "dft", "known_error": "In our tests on 54 crystals with direct gaps over 1.2 eV, it missed the refractive index measured below the gap by 3% on average, while Abbe numbers were about a quarter too high, and absorption near the edge was often only half the measured."}, "notes": ["The onsets share the error of HSE06's gap. In our tests on 56 compounds of Tl, Pb or Bi, HSE06 without spin–orbit coupling missed the measured gap by 0.5 eV on average, and was usually too wide.", "Coordinates of k are in the reciprocal axes of the conventional cell.", "The remaining notes are on the crystal's structure and ground state.", "With spin–orbit coupling a gap in r²SCAN is usually too narrow, so it needn't be nearer the real one than the gap without."], "caution": "Some of these results are doubtful; see the notes after them.", "structure": {"cell": {"a": 5.905, "c": 14.752}, "sites": [["Y", "3a", 0, 0, 0], ["Bi", "3a", 0, 0, 0.2152], ["Bi", "3a", 0, 0, 0.7145], ["Sc", "3a", 0, 0, 0.5038], ["O", "9b", 0.0225, 0.4264, 0.7781], ["O", "9b", 0.0486, 0.7603, 0.6078]], "relaxed_in": "r²SCAN", "starting_structure": "a calculated one from the Alexandria database"}, "values": {"refractive_index_at_long_wavelengths": 2.23, "electronic_permittivity": 4.98, "refractive_index_at_589_nm": 2.31, "refractive_index_at_589_nm_by_polarisation": {"across c": 2.33, "along c": 2.28}, "birefringence_at_long_wavelengths": 0.036, "birefringence_at_589_nm": 0.045, "abbe_number": 22, "onset_of_direct_absorption_at_1_per_μm_eV": 4.39, "onset_above_band_gap_eV": 0.14, "onset_of_direct_absorption_at_10_per_μm_eV": 4.46, "direct_absorption_at_589_nm_per_μm": 0, "efficiency_of_an_ideal_solar_cell_0.5_μm_thick_by_direct_absorption_percent": 0.0}, "ground_state": {"method": "r²SCAN", "program": "dft", "energy_above_hull_meV_per_atom": 65, "magnetic_order": "none"}, "notes_on_the_results": {"notes": ["Every transition is moved up by 0.68 eV, which makes the least direct gap 4.39 eV, as in HSE06. The band gap in HSE06 is 4.25 eV, and without phonons nothing is absorbed between the two.", "The transition across r²SCAN's least direct gap, at the zone-boundary point k = (0, 0.5, 1), is allowed: its Kane energy 2|p|²/m is 1.74 eV, as a mean over polarisations (2.1 across c and 1.0 along c).", "Up to 11 eV, the mean ε₂, smoothed by 0.1 eV, has peaks of 5.4 at 5.2 eV, 8.7 at 6.4 eV and 6.7 at 8.0 eV.", "Spin–orbit coupling, which is left out, narrows the least direct gap by 0.51 eV, and may move the onsets by as much.", "The remaining notes are on the crystal's structure and ground state.", "Without spin–orbit coupling, a wide gap in r²SCAN of an oxide of Bi is typically within about 10% of the measured edge of absorption."]}, "run_times": {"this_property": ["HSE06 single point with band energies (10 atoms, 50 k-points, bands at 3 k-points): 20 s on 16 vCPUs (AMD EPYC).", "r²SCAN single point with independent-particle optics (10 atoms, 5×5×5 k-mesh, 86 bands, k·p interpolation between the k-points): 41 s on 4 vCPUs (AMD EPYC).", "r²SCAN single point with independent-particle optics (10 atoms, 5×5×5 k-mesh, 1 k-point for the optics, 29 empty bands): 17 s on 4 vCPUs (AMD EPYC).", "Together these used 9.2 vCPU-minutes."]}}